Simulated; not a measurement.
{"formula": "Ba3In2NpO9", "space_group": "P-3m1", "property": "magnetic ordering temperature, exchange couplings and magnons", "method": {"name": "r²SCAN+U (U = 1 eV on Np) fit to collinear orders' energies, with a classical Monte Carlo", "program": "The DFT code and UppASD 6.0.2", "known_error": "Our tests had too few crystals with such spins to give its error."}, "notes": ["These values belong to the calculated collinear order, which may well not be the real one, and another order would have others.", "The couplings are from the energies of collinear orders, with the relaxed crystal held. 6 runs were made, in cells of up to 30 atoms. The k-meshes have 18 to 36 points.", "The Curie–Weiss temperature is much rougher than an ordering temperature, and can have the wrong sign where couplings compete.", "With the same couplings, quantum spins S would have mean-field and Curie–Weiss temperatures (S + 1)/S times as large as these classical ones.", "With a U the couplings and magnons may still be too strong. Classical spins order too low, which can hide that in the temperature.", "The remaining notes are on the crystal's structure and ground state.", "The ground state's moments on neptunium are the spins alone, without the orbital moments that spin–orbit coupling brings. The real moments on neptunium, and their order, may be quite different, or they may vanish.", "With spin–orbit coupling a gap in r²SCAN+U is usually too narrow, so it needn't be nearer the real one than the gap without.", "r²SCAN+U can choose the wrong magnetic order, or give one to a crystal that really has none."], "caution": "Some of these results are doubtful; see the notes after them.", "structure": {"cell": {"a": 6.002, "c": 7.383}, "sites": [["Ba", "1a", 0, 0, 0], ["Ba", "2d", "1/3", "2/3", 0.3053], ["In", "2d", "1/3", "2/3", 0.8389], ["Np", "1b", 0, 0, 0.5], ["O", "3e", 0.5, 0, 0], ["O", "6i", 0.1621, 0.8379, 0.6611]], "relaxed_in": "r²SCAN+U (U = 1 eV on Np)", "starting_structure": "a calculated one from the Alexandria database"}, "values": {"neel_temperature_K": null}, "ground_state": {"method": "r²SCAN+U", "program": "dft", "energy_above_hull_meV_per_atom": 0, "magnetic_order": "antiferromagnetic"}, "notes_on_the_results": {"notes": ["Because of the f moments of Np, none of the figures below is given as a value.", "They are fitted to E = −Σ J e·e over pairs of unit vectors, so a positive J favours parallel spins. There are 2 couplings, out to 7.4 Å, which take in those of longer bonds. The fit misses the energies by 0.09 meV per spin, where those energies span 2.2 meV per spin. So large a misfit could hide weak couplings that matter, so the results are rough. The spins are Np 1.0 μB, by the orders' net moments. Spin–orbit coupling is left out, and the functional describes the f moments of Np badly, so what follows may be far from the truth.", "The chief couplings in meV, each with the first atom's number of such neighbours and how their spins lie: Np–Np −0.47 (6 at 6.00 Å, 67% opposed), −0.15 (2 at 7.38 Å, parallel).", "All of one atom's couplings add up to: Np +0.65 meV. In such a sum each counts as positive where it favours this order. In the model, parallel spins lie 1.9 meV per spin above this order, with the structure held.", "Cooled in UppASD, the model ends in a spiral or canted state, 0.53 meV per spin below this order. That gain is 62.2% of the cooled state's energy. In that state the Np–Np pairs at 6.00 Å that are parallel in this order have a mean cosine of −0.50, and the Np–Np pairs at 6.00 Å that are opposed in this order have a mean cosine of −0.50.", "In a classical Monte Carlo (UppASD) the cooled state orders at 3.5 K, against 6.6 K in mean field. That state isn't the collinear order that was calculated. The Curie–Weiss temperature is −12 K for these classical spins."]}, "run_times": {"this_property": ["r²SCAN+U single point, 4 runs (30 atoms, spin-polarised): from 9 s to 34 s (both of those: 24 k-points) on 16 vCPUs, summing to 85 s.", "r²SCAN+U single point, 2 runs (30 atoms, 36 k-points, spin-polarised): 80 s to 2.1 min each on 4 vCPUs (Intel Xeon).", "UppASD, classical Heisenberg Monte Carlo temperature scan with the model's ground state (2 spins and 8 couplings per cell, supercells of some thousands of spins): 34 s on 16 vCPUs (AMD EPYC).", "Together these used 46 vCPU-minutes."]}}